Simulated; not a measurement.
{"formula": "CeRhIn5", "space_group": "P4/mmm", "property": "relaxed structure and ground state", "method": {"name": "SCAN", "program": "VASP 6.6.1", "in_general": "The crystal is relaxed with density functional theory in VASP, a plane-wave PAW code, using SCAN, a meta-GGA functional, with spin. DFT starts from a learned potential's guess (PET-MAD or PET-OMat) where that lies near the starting structure, and from the starting structure too where the guess goes far. A few collinear magnetic orders are tried wherever a moment survives, and the relaxation keeps the starting symmetry unless such an order lowers it. All this is at 0 K, for perfectly ordered crystals, without zero-point energy, spin–orbit coupling, a Hubbard U or long-range dispersion forces. VASP gives the energies, forces and stresses, and our own optimiser moves the atoms and the cell, with the stress corrected for the finite cutoff."}, "notes": ["Ce's 4f electrons are in the valence. Functionals often place such levels poorly, and we haven't tested SCAN on them."], "structure": {"cell": {"a": 4.659, "c": 7.49}, "sites": [["Ce", "1a", 0, 0, 0], ["Rh", "1b", 0, 0, 0.5], ["In", "1c", 0.5, 0.5, 0], ["In", "4i", 0, 0.5, 0.3053]], "relaxed_in": "SCAN", "starting_structure": "a calculated one from the Materials Project", "before_relaxation": {"space_group": "P4/mmm", "cell": {"a": 4.696, "c": 7.536}, "sites": [["Ce", "1a", 0, 0, 0], ["Rh", "1b", 0, 0, 0.5], ["In", "1c", 0.5, 0.5, 0], ["In", "4i", 0, 0.5, 0.3048]]}}, "values": {"volume_Å3_per_atom": 23.23, "density_g_per_cm3": 8.35, "formation_energy_eV_per_atom": -0.593, "band_gap_eV": 0.0, "magnetic_order": "antiferromagnetic", "net_spin_moment_μB_per_formula_unit": 0.0, "largest_atomic_spin_moment_μB": 0.95}, "notes_on_the_results": {"notes": ["Relaxed CeRhIn₅: space group P4/mmm, 7 atoms in the primitive cell, 23.23 Å³ per atom, 8.35 g/cm³", "Neighbours: Ce has 12 In (8 at 3.26 and 4 at 3.29 Å). Rh has 8 In at 2.75 Å [cube]. In1 has 8 In at 3.26 Å and 4 Ce at 3.29 Å [cuboctahedron]. In2 has 2 Rh at 2.75 Å, 7 In (1 at 2.92, 2 at 3.26 and 4 at 3.29 Å) and 2 Ce at 3.26 Å. The shortest Ce–Rh distance is 3.75 Å.", "Formation energy: −0.593 eV per atom, from fcc Ce (space group Fm-3m), fcc Rh (space group Fm-3m) and tetragonal In (space group I4/mmm).", "Magnetism: antiferromagnetic, with no net moment. Spins are opposed in all of the Ce–Ce pairs at 4.66 Å and in none at 6.59 Å. The spins form alternating (111) layers, 3.0 Å apart. The moments within atomic spheres, whose radii are about 0.4 of each atom's shortest bond and so grow with it, are Ce ±0.95 μB.", "This is the lowest state found from seven collinear starts. On the structure relaxed from parallel spins, rougher runs with fewer k-points give the states these energies in meV per Ce, by the share of Ce–Ce pairs that are opposed: this order (all at 4.66 Å and all at 7.48 Å), −20; half at 4.66 Å and all at 7.48 Å, −13.0; all at 4.66 Å and none at 7.48 Å, −8.3; none at 4.66 Å and all at 7.48 Å, −5.1; parallel, 0. With each relaxed and with the full k-points, this state lies 18.1 meV per Ce below parallel spins. The list leaves out further states, from −4.2 up.", "Band gap (SCAN): none, so it is a metal. The density of states at the Fermi level, averaged over about 0.1 eV, is 0.50 per eV per atom."]}, "run_times": {"this_calculation": ["VASP, SCAN single point, 9 runs (light settings): from 9.4 min (7 atoms, 150 k-points, spin-polarised) to 51 min (14 atoms, 96 k-points, spin-polarised) on 4 vCPUs (AMD EPYC), summing to 3.9 h.", "VASP, SCAN single point, 4 runs (spin-polarised): from 28 min (14 atoms, 128 k-points, light settings) to 2.8 h (14 atoms, 147 k-points) on 16 vCPUs, summing to 4.8 h.", "The learned potential PET-OMat, finite-difference Hessian to precondition DFT's relaxation, 2 runs: 7 s (7 atoms) and 10 s (14 atoms) on 4 vCPUs.", "VASP, SCAN relaxation, 2 runs (spin-polarised): 12 min (7 atoms, 128 k-points, 4 steps) and 40 min (14 atoms, 147 k-points, 3 steps) on 16 vCPUs.", "VASP, SCAN single point with band energies (14 atoms, 147 k-points, bands at 61 k-points, spin-polarised): 30 min on 16 vCPUs (AMD EPYC).", "Together these used 115 vCPU-hours."]}}